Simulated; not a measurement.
{"formula": "TiB2", "space_group": "P6/mmm", "property": "relaxed structure and ground state", "method": {"name": "SCAN", "program": "VASP 6.6.1", "in_general": "The crystal is relaxed with density functional theory in VASP, a plane-wave PAW code, using SCAN, a meta-GGA functional, with spin. DFT starts from a learned potential's guess (PET-MAD or PET-OMat) where that lies near the starting structure, and from the starting structure too where the guess goes far. A few collinear magnetic orders are tried wherever a moment survives, and the relaxation keeps the starting symmetry unless such an order lowers it. All this is at 0 K, for perfectly ordered crystals, without zero-point energy, spin–orbit coupling, a Hubbard U or long-range dispersion forces. VASP gives the energies, forces and stresses, and our own optimiser moves the atoms and the cell, with the stress corrected for the finite cutoff."}, "structure": {"cell": {"a": 3.017, "c": 3.221}, "sites": [["Ti", "1a", 0, 0, 0], ["B", "2d", "1/3", "2/3", 0.5]], "relaxed_in": "SCAN", "starting_structure": "a measured one from the Crystallography Open Database", "before_relaxation": {"space_group": "P6/mmm", "cell": {"a": 3.029, "c": 3.228}, "sites": [["Ti", "1a", 0, 0, 0], ["B", "2d", "1/3", "2/3", 0.5]]}}, "values": {"volume_Å3_per_atom": 8.46, "density_g_per_cm3": 4.55, "formation_energy_eV_per_atom": -1.096, "band_gap_eV": 0.0, "magnetic_order": "none"}, "measured": ["Measured at an unlisted temperature: a = 3.029 Å and c = 3.228 Å (Möhr et al., Zeitschrift für anorganische und allgemeine Chemie, 1996; COD 2002799). The relaxed volume is 1.0% smaller."], "notes_on_the_results": {"notes": ["Relaxed TiB₂: space group P6/mmm, 3 atoms in the primitive cell, 8.46 Å³ per atom, 4.55 g/cm³", "Neighbours: Ti has 12 B at 2.37 Å and 8 Ti (6 at 3.02 and 2 at 3.22 Å). B has 3 B at 1.74 Å and 6 Ti at 2.37 Å.", "Formation energy: −1.096 eV per atom, from ω-Ti (space group P6/mmm, ferrimagnetic in SCAN, unlike the real metal; SCAN puts this form 27 meV per atom lower than hcp Ti) and α-rhombohedral B (space group R-3m).", "Magnetism: no moments. No lower state came from starting with parallel spins.", "Band gap (SCAN): none, so it is a metal. Its electrons could fill whole bands, but these overlap the next by at least 0.76 eV. The density of states at the Fermi level, averaged over about 0.1 eV, is 0.12 per eV per atom."]}, "run_times": {"this_calculation": ["VASP, SCAN single point, 3 runs (3 atoms, light settings): from 15 s (1,210 k-points) to 34 s (1,210 k-points, spin-polarised) on 4 vCPUs (AMD EPYC), summing to 76 s.", "The learned potential PET-OMat, finite-difference Hessian to precondition DFT's relaxation, 2 runs (3 atoms): 11 to 14 s each on 4 vCPUs (Intel Xeon).", "VASP, SCAN relaxation, 2 runs (3 atoms, 3 steps): 52 s (900 k-points) and 2.0 min (5,100 k-points) on 4 vCPUs.", "VASP, SCAN single point with band energies (3 atoms, 2,028 k-points, bands at 317 k-points): 63 s on 4 vCPUs (AMD EPYC).", "Together these used 22 vCPU-minutes."]}}